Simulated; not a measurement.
{"formula": "Mg3In5", "space_group": "Cm", "property": "electric field gradients and quadrupole couplings", "method": {"name": "r²SCAN", "program": "dft", "known_error": "In our tests on 74 crystals, 83 quadrupole couplings of various elements lay typically 10% from the measured ones, and within 25% four times in five, though small ones can be far off."}, "notes": ["The gradients are for atoms at rest. Vzz is the tensor's principal value of largest size. A coupling is the size of eQVzz/h, for the isotope's tabulated quadrupole moment Q (Stone, IAEA, INDC(NDS)-0833, 2021). A site's number counts its element's sites in the structure's order.", "Spin–orbit coupling is left out, which can move the gradients at and beside In. In our tests it moved some heavy elements' by next to nothing, and Bi's in Bi₂Se₃ by over half."], "caution": "Some of these results are doubtful; see the notes after them.", "structure": {"cell": {"a": 6.086, "b": 16.514, "c": 8.108, "beta": 107.25}, "sites": [["Mg", "2a", 0, 0, 0], ["Mg", "2a", 0.3863, 0, 0.3608], ["Mg", "4b", 0.114, 0.1656, 0.6841], ["Mg", "4b", 0.2108, 0.2399, 0.3298], ["In", "2a", 0.418, 0, 0.7977], ["In", "2a", 0.8617, 0, 0.6288], ["In", "4b", 0.0705, 0.3485, 0.5992], ["In", "4b", 0.3512, 0.3036, 0.9682], ["In", "4b", 0.3951, 0.1263, 0.0839], ["In", "4b", 0.4031, 0.4084, 0.3043]], "relaxed_in": "r²SCAN", "starting_structure": "a calculated one from the Alexandria database"}, "values": {"sites": {"Mg1": {"Vzz_1e21_V_per_m2": -0.91, "asymmetry": 0.03, "isotope": "25Mg", "quadrupole_coupling_size_MHz": 4.36, "highest_NQR_line_MHz": 1.31}, "Mg2": {"Vzz_1e21_V_per_m2": 0.86, "asymmetry": 0.83, "isotope": "25Mg", "quadrupole_coupling_size_MHz": 4.12, "highest_NQR_line_MHz": 1.12}, "Mg3": {"Vzz_1e21_V_per_m2": 0.17, "asymmetry": 0.35, "isotope": "25Mg", "quadrupole_coupling_size_MHz": 0.834, "highest_NQR_line_MHz": 0.245}, "Mg4": {"Vzz_1e21_V_per_m2": -0.53, "asymmetry": 0.19, "isotope": "25Mg", "quadrupole_coupling_size_MHz": 2.56, "highest_NQR_line_MHz": 0.764}, "In1": {"Vzz_1e21_V_per_m2": -3.93, "asymmetry": 0.44, "Vzz_axis": "along b", "isotope": "115In", "quadrupole_coupling_size_MHz": 73.4, "highest_NQR_line_MHz": 12.0}, "In2": {"Vzz_1e21_V_per_m2": 6.89, "asymmetry": 0.79, "Vzz_axis": "at 64° to its shortest bond (to Mg)", "isotope": "115In", "quadrupole_coupling_size_MHz": 129, "highest_NQR_line_MHz": 20.3}, "In3": {"Vzz_1e21_V_per_m2": 5.72, "asymmetry": 0.45, "Vzz_axis": "at 66° to its shortest bond (to Mg)", "isotope": "115In", "quadrupole_coupling_size_MHz": 107, "highest_NQR_line_MHz": 17.5}, "In4": {"Vzz_1e21_V_per_m2": 7.02, "asymmetry": 0.73, "Vzz_axis": "towards a neighbouring In", "isotope": "115In", "quadrupole_coupling_size_MHz": 131, "highest_NQR_line_MHz": 20.9}, "In5": {"Vzz_1e21_V_per_m2": 6.91, "asymmetry": 0.44, "Vzz_axis": "at 84° to its shortest bond (to In)", "isotope": "115In", "quadrupole_coupling_size_MHz": 129, "highest_NQR_line_MHz": 21.1}, "In6": {"Vzz_1e21_V_per_m2": -6.46, "asymmetry": 0.72, "Vzz_axis": "at 21° to its shortest bond (to In)", "isotope": "115In", "quadrupole_coupling_size_MHz": 121, "highest_NQR_line_MHz": 19.2}}}, "ground_state": {"method": "r²SCAN", "program": "dft", "energy_above_hull_meV_per_atom": 61, "magnetic_order": "none"}, "notes_on_the_results": {"notes": ["By Löwdin's projections, In2's p orbital along the axis of Vzz holds 0.72 electrons, and the two across it 0.87 each on average; In4's p orbital along the axis of Vzz holds 0.62 electrons, and the two across it 0.77 each on average; In5's p orbital along the axis of Vzz holds 0.70 electrons, and the two across it 0.85 each on average. These counts move charge from anions to cations, so they compare only between sites with like neighbours, and to about 0.03 electron. In our tests an imbalance of under 0.2 electron followed the gradient poorly.", "At Mg1, Mg2, Mg3 and Mg4, a coarser mesh of k-points may change the gradient by up to a quarter, or by 0.04 × 10²¹ V/m² where it is small.", "Where the asymmetry is near 1, Vzz's sign and axis say little.", "The remaining notes are on the crystal's structure and ground state.", "The crystal's relaxation moved far from the starting structure.", "Another structure of this formula, one from our own calculations in space group I4/mmm, lies 43 meV per atom below the crystal."]}, "run_times": {"this_property": ["r²SCAN single point with electric field gradients, 2 runs (16 atoms): 34 s (240 k-points) and 68 s (540 k-points) on 16 vCPUs (Intel Xeon).", "r²SCAN single point (16 atoms, 240 k-points): 72 s on 16 vCPUs (Intel Xeon).", "Together these used 46 vCPU-minutes."]}}